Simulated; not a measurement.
{"formula": "Fe", "space_group": "Im-3m", "property": "sound speeds, the Debye temperature, and rough estimates of the thermal conductivity", "method": {"name": "Christoffel's equation for sound, starting from the crystal as relaxed in r²SCAN+rVV10", "program": "dft", "run_in": "r²SCAN+rVV10", "by_quantity": ["Debye temperature, longitudinal speed of sound, transverse speed of sound: r²SCAN+rVV10, from the elastic constants"], "in_general": "The elastic constants, from strained cells in the ground state's own method, give the speeds and the Debye temperature. Cahill's model gives the conductivity of a glass, and Slack's formula a rough one for the crystal, with no scattering calculated and the anharmonicity guessed from Poisson's ratio. In our test on 51 measured crystals, with r²SCAN's elastic constants, Slack's was typically off by a factor of 2.6, either way. The ground state's own program gives the stresses. Our own scripts fit the elastic constants to them, and apply the published formulas."}, "values": {"longitudinal_sound_speed_of_a_polycrystal_in_km/s": 5.88, "shear_sound_speed_of_a_polycrystal_in_km/s": 2.95, "Debye_mean_of_the_sound_speeds_in_km/s": 3.26, "highest_sound_speed_in_any_direction_in_km/s": 6.35, "lowest_sound_speed_in_any_direction_in_km/s": 2.18, "acoustic_impedance_of_a_polycrystal_in_MRayl": 46.8, "Debye_temperature_from_the_elastic_constants_in_K": 428, "least_lattice_thermal_conductivity_at_300_K_by_Cahill's_model_in_W/(m_K)": 1.09, "lattice_thermal_conductivity_at_300_K_by_Slack's_formula_in_W/(m_K)": null}, "structure": {"cell": {"a": 2.857}, "sites": [["Fe", "2a", 0, 0, 0]], "relaxed_in": "r²SCAN+rVV10", "starting_structure": "a measured one from the Crystallography Open Database"}, "notes_on_the_results": {"notes": ["Sound, from the elastic constants by the DFT code's r²SCAN+rVV10: in a polycrystal 5.88 km/s lengthwise and 2.95 in shear, from a bulk modulus of 182 GPa, a shear modulus of 69.2 GPa and a density of 7.96 g/cm³. Its acoustic impedance is 46.8 MRayl.", "The three waves' speeds in km/s are 5.41, 3.61 and 3.61 along a. Over all directions they range from 2.18 to 6.35.", "Debye temperature: 428 K, from a mean speed of 3.26 km/s, which is over the single crystal's directions and weights the slowest waves most.", "Cahill's model gives 1.09 W/(m K) at 300 K for the conductivity that its lattice would have as a glass, which is roughly the least that it could have.", "In r²SCAN+rVV10 it is a metal, whose electrons carry and scatter heat, so Slack's estimate is left out."]}, "run_times": {"this_calculation": ["r²SCAN+rVV10 relaxation in a fixed cell for the elastic constants, 2 runs (1 atom, 33×33×33 k-mesh, spin-polarised, 1 step): 23 to 24 s each on 16 vCPUs (AMD EPYC).", "r²SCAN+rVV10 relaxation in a fixed cell for the elastic constants (1 atom, 33×33×33 k-mesh, spin-polarised, 1 step): 17 s on 4 vCPUs (AMD EPYC).", "Together these used 14 vCPU-minutes."]}}